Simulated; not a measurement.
{"material": "amorphous Sn₇₅W₁₃In₁₂ oxide", "nominal_atomic_percent": {"In": 3.91, "O": 67.43, "Sn": 24.43, "W": 4.23}, "how_its_cells_were_made": "The learned potential PET-MAD-S 1.6 cooled 6 melts of about 99 atoms (starting temperature 3400 to 3800 K) at 76 to 83 K/ps, with its pressure corrected to DFT's, to 45% of their starting temperature, and then to 300 K in a few ps. VASP, in r²SCAN+rVV10 without spin, then relaxed each glass's atoms and volume at 0 K. Springs kept the hot anions from pairing. So fast a quench leaves more disorder than a real glass has, and the composition may really crystallise or unmix.", "cells": 6, "density": {"method": "The volume that VASP's r²SCAN+rVV10 gave after the learned potential's quench.", "known_error": "It was 4% from the measured density (root mean square) in 45 oxide glasses and dense films.", "g_per_cm3": 6.64}, "thermal_conductivity": {"method": "Calculated by the harmonic theory of Allen and Feldman, in r²SCAN+rVV10 without spin, by our plane-wave PAW DFT code. That relaxed each cell's atoms again at its volume, to 0.003 eV/Å, and found its force constants by perturbation theory, at 500 eV and Γ. They were interpolated to 4×4×4 wavevectors, with the long-ranged forces of the Born charges. A mode's diffusivity sums its couplings to the others by the heat flux, and we gave that sum's delta function a Gaussian's standard deviation of 1.1 meV, which is four spacings of the lower half of the modes. The modes have Bose–Einstein statistics, and the structure is frozen at every temperature. Anharmonicity, the long free paths of sound waves, any electrons' heat and a film's interfaces are left out.", "known_error": "It usually reads low, and it failed its check on films. For about 55 bulk oxide glasses at room temperature, it gave a median 0.8 of the measured value, and 0.65 to 1.1 for eight in ten. About a quarter of those were measured as diffusivities, which we multiplied by our own heat capacities. For 19 oxide and nitride films the median was 0.8 too, but that range was 0.5 to 1.6, and it predicted the changes between one laboratory's films no better than assuming none. In–Zn and In–Ga–Zn oxides read 0.45 to 0.75, and no oxide of Hf or Zr could be checked. Other temperatures are nearly unchecked, and the cold values can be much lower still, as Si₃N₄'s was at 100 K.", "numerical_tests": "In tests on three to fourteen oxide cells each, other k-points, a higher cutoff or HSE06 moved the value at 300 K by under 2%. Twice the atoms moved Al₂O₃'s by 2%, and SiO₂'s by −1 ± 8%. VASP's force constants, with our own sum, agreed within 3% in two cells.", "at_300_k_w_per_m_k": 0.741, "its_standard_error_over_the_cells": 0.02, "by_cell_at_300_k_w_per_m_k": {"1": 0.751, "2": 0.791, "3": 0.7, "4": 0.746, "5": 0.672, "6": 0.784}, "thermal_diffusivity_at_300_k_mm2_per_s": 0.31, "by_temperature_w_per_m_k": {"100 K": 0.404, "150 K": 0.538, "200 K": 0.63, "250 K": 0.695, "300 K": 0.741, "400 K": 0.798, "500 K": 0.83, "600 K": 0.849}}, "minimum_thermal_conductivity": {"method": "Cahill and Pohl's formula, for comparison, with the speeds of sound from Voigt's averages of VASP's r²SCAN+rVV10 elastic constants. For those a learned potential proposed how the ions follow a strain.", "known_error": "For about 75 oxides and nitrides, the value at 300 K was a median 1.0 times the measured one, and 0.7 to 1.6 for eight in ten. Such cells' Young's moduli average about a fifth under the measured ones, so the speeds are probably a tenth low.", "longitudinal_and_transverse_speeds_km_per_s": [5.04, 2.63], "at_300_k_w_per_m_k": 0.93, "at_high_temperature_w_per_m_k": 1.0}, "thermodynamics": {"method": "Our harmonic sums over the same r²SCAN+rVV10 modes of our DFT code, at constant volume.", "known_error": "They weren't checked against measurements. They leave out anharmonicity, expansion, the glass transition and the configurational entropy.", "heat_capacity_j_per_g_k": {"100 K": 0.153, "150 K": 0.227, "200 K": 0.284, "250 K": 0.327, "300 K": 0.359, "400 K": 0.401, "500 K": 0.425, "600 K": 0.44}, "vibrational_entropy_at_300_k_j_per_k_and_mole_of_atoms": 20.0, "zero_point_energy_mev_per_atom": 69.3}, "vibrations": {"method": "Our sums over the same harmonic r²SCAN+rVV10 modes and Allen–Feldman diffusivities of our DFT code, with the cells pooled. A participation ratio is 1 where all atoms share a mode's energy equally.", "known_error": "They weren't checked against measurements. In four cells of various glasses, VASP's wavenumbers agreed within about 5 cm⁻¹ (root mean square). So small a cell describes the lowest band poorly, and overstates a localised mode's participation ratio.", "columns": ["per cent of the modes", "their mean diffusivity in mm²/s", "per cent of the conductivity at 300 K", "their mean participation ratio at Γ", "per cent of the infrared intensity at Γ, by the Born charges of every cell"], "by_wavenumber_per_cm": {"0 to 100": [9.4, 0.541, 21.7, 0.25, 1.1], "100 to 200": [19.5, 0.395, 31.7, 0.35, 5.7], "200 to 300": [17.3, 0.282, 18.7, 0.38, 13.9], "300 to 400": [12.4, 0.212, 9.0, 0.31, 15.4], "400 to 500": [12.3, 0.218, 7.9, 0.26, 17.8], "500 to 600": [9.8, 0.23, 5.6, 0.22, 17.7], "600 to 700": [8.4, 0.202, 3.5, 0.17, 11.1], "700 to 800": [6.6, 0.134, 1.5, 0.11, 8.3], "800 to 900": [2.9, 0.128, 0.5, 0.06, 7.1], "900 to 1000": [1.3, 0.05, 0.1, 0.05, 1.5], "1000 to 1100": [0.2, 0.013, 0.0, 0.02, 0.3]}}, "dielectric_response": {"method": "Perturbation theory in r²SCAN+rVV10 by our DFT code, on a shifted 2×2×2 mesh, with the ions' part from the harmonic modes at Γ. One soft mode can dominate that part in a cell, so these are medians over every cell.", "known_error": "These weren't themselves checked against measurements. In 356 oxide cells both constants were a median 2% above those of a method in VASP, whose static constant erred by about 25% against measured oxides. That one was 1.6 to 1.8 times too high for five of nine films with much La or Zr, and only 0.4 to 0.6 of the four highest measured constants, those of Nb₂O₅, SrTa₂O₆, LaLuO₃ and a bismuth borate.", "electronic_dielectric_constant": 4.34, "static_dielectric_constant": 15.3, "mean_born_charges_e": {"In": 3.49, "O": -2.11, "Sn": 4.23, "W": 5.9}}, "run_times": ["r²SCAN+rVV10 relaxation, perturbation theory with a field and Allen–Feldman sums in our DFT code, 6 runs (98 to 102 atoms): 528 to 752 s each on 16 vCPUs (AMD EPYC)."]}